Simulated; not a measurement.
{"formula": "Co2V2O7", "space_group": "P2_1/c", "property": "band gap", "method": {"name": "HSE06, without phonons or spin–orbit coupling", "program": "dft", "known_error": "In our tests on 44 magnetic insulators of 3d metals, HSE06 missed the measured gap, mostly an edge of absorption, by 0.7 eV on average, and was usually too wide."}, "notes": ["Excitations within a partly filled d shell can absorb light far below this gap.", "Coordinates of k are in the reciprocal axes of the conventional cell.", "The remaining notes are on the crystal's structure and ground state.", "r²SCAN+U can choose the wrong magnetic order, or give one to a crystal that really has none."], "values": {"band_gap_eV": 3.44, "gap_type": "direct", "valence_top_at": "zone-boundary point k = (0, 0, 0.5)", "conduction_bottom_at": "zone-boundary point k = (0, 0, 0.5)", "least_direct_gap_eV": 3.44, "sizes_of_the_largest_moments_within_atomic_spheres_μB": {"Co": 2.6}}, "structure": {"cell": {"a": 6.61, "b": 8.365, "c": 9.477, "beta": 100.61}, "sites": [["Co", "4e", 0.1462, 0.1215, 0.4636], ["Co", "4e", 0.3058, 0.1118, 0.1798], ["V", "4e", 0.194, 0.0195, 0.8136], ["V", "4e", 0.3612, 0.7418, 0.031], ["O", "4e", 0.0281, 0.0798, 0.2471], ["O", "4e", 0.1484, 0.6224, 0.9943], ["O", "4e", 0.1727, 0.1305, 0.9596], ["O", "4e", 0.2521, 0.1418, 0.6834], ["O", "4e", 0.3235, 0.6258, 0.6515], ["O", "4e", 0.3922, 0.6305, 0.3769], ["O", "4e", 0.4291, 0.1287, 0.3972]], "relaxed_in": "r²SCAN+U (U = 2.3 eV on Co and 1 eV on V)", "starting_structure": "a measured one from the Crystallography Open Database"}, "ground_state": {"method": "r²SCAN+U", "program": "dft", "energy_above_hull_meV_per_atom": 0, "band_gap_eV": 2.57, "magnetic_order": "antiferromagnetic"}, "run_times": {"this_property": ["HSE06 single point with band energies (44 atoms, 16 k-points, bands at 4 k-points, spin-polarised): 2.6 min on 32 vCPUs (AMD EPYC)."]}}